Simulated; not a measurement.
{"formula": "Ca2NiIrO6", "space_group": "P2_1/c", "property": "infrared spectrum", "method": {"name": "r²SCAN+U (U = 2.4 eV on Ni), from the harmonic vibrations at Γ and the Born charges, with those charges from Berry phases, and with the electronic permittivity in HSE06", "program": "dft", "known_error": "In our tests of r²SCAN on 200 measured infrared and Raman lines of 41 crystals, half of the frequencies were within 1.6% and nine in ten within 7%, soft ones worst, but no intensity was compared with a measurement; none of those tests was on a magnet."}, "notes": ["In our tests HSE06's electronic permittivity was 5% below the measured one in MnO, and 7 to 25% below PBEsol+U's in four oxides.", "By symmetry, the optical modes are 12Ag + 12Bg, seen in Raman spectra alone; and 17Au + 16Bu, seen in infrared spectra alone.", "Only a few kinds of bond are examined in naming a mode's motion, so it may also stretch others.", "The magnetic order has less symmetry than the atoms, and the modes are averaged over its domains, so any splitting that it causes is left out.", "The lines are at their harmonic, transverse frequencies. Stability away from Γ wasn't calculated. Intensities are areas, averaged over directions and for a mole of the formula as it's written. A relative one has the largest as 100, and is null where symmetry forbids the line. Brackets give the direction of the field that is absorbed. Only the main shares of the kinetic energy are given.", "The values leave out spin–orbit coupling.", "The remaining notes are on the crystal's structure and ground state.", "With spin–orbit coupling a gap in r²SCAN+U is usually too narrow, so it needn't be nearer the real one than the gap without.", "The magnetic orders were compared without spin–orbit coupling, which is strong on Ir, and can change which is lowest.", "r²SCAN+U can choose the wrong magnetic order, or give one to a crystal that really has none."], "caution": "Some of these results are doubtful; see the notes after them.", "structure": {"cell": {"a": 5.354, "b": 5.551, "c": 9.31, "beta": 124.87}, "sites": [["Ca", "4e", 0.2335, 0.0596, 0.7484], ["Ni", "2a", 0, 0, 0], ["Ir", "2d", 0.5, 0, 0.5], ["O", "4e", 0.1612, 0.194, 0.454], ["O", "4e", 0.2604, 0.7113, 0.4497], ["O", "4e", 0.3506, 0.0276, 0.2568]], "relaxed_in": "r²SCAN+U (U = 2.4 eV on Ni)", "starting_structure": "a calculated one from the Materials Project"}, "values": {"infrared_active_lines": 33, "strongest_line_cm-1": 589, "its_intensity_km_per_mol": 1717, "total_intensity_km_per_mol": 10251, "highest_polar_longitudinal_frequency_cm-1": 735, "lines": [{"frequency_cm-1": 94, "symmetry": "Au (∥ b)", "relative_intensity": 0, "raman_active": false, "kinetic_energy": "Ir 59%, O 19%, Ca 17%"}, {"frequency_cm-1": 113, "symmetry": "Bu (⊥ b)", "relative_intensity": 0, "raman_active": false, "kinetic_energy": "Ir 69%, O 17%"}, {"frequency_cm-1": 144, "symmetry": "Au (∥ b)", "relative_intensity": 0, "raman_active": false, "kinetic_energy": "Ir 62%, Ni 16%"}, {"frequency_cm-1": 154, "symmetry": "Au (∥ b)", "relative_intensity": 1, "raman_active": false, "kinetic_energy": "Ca 59%, Ir 18%, Ni 15%"}, {"frequency_cm-1": 165, "symmetry": "Bg", "relative_intensity": null, "raman_active": true, "kinetic_energy": "Ca 73%, O 27%"}, {"frequency_cm-1": 166, "symmetry": "Bu (⊥ b)", "relative_intensity": 0, "raman_active": false, "kinetic_energy": "Ni 55%, Ca 36%"}, {"frequency_cm-1": 168, "symmetry": "Ag", "relative_intensity": null, "raman_active": true, "kinetic_energy": "Ca 59%, O 41%"}, {"frequency_cm-1": 174, "symmetry": "Au (∥ b)", "relative_intensity": 0, "raman_active": false, "kinetic_energy": "Ca 50%, Ni 40%"}, {"frequency_cm-1": 175, "symmetry": "Ag", "relative_intensity": null, "raman_active": true, "kinetic_energy": "Ca 50%, O 50%"}, {"frequency_cm-1": 189, "symmetry": "Bu (⊥ b)", "relative_intensity": 17, "raman_active": false, "kinetic_energy": "Ca 68%"}, {"frequency_cm-1": 196, "symmetry": "Ag", "relative_intensity": null, "raman_active": true, "kinetic_energy": "Ca 86%"}, {"frequency_cm-1": 199, "symmetry": "Bg", "relative_intensity": null, "raman_active": true, "kinetic_energy": "O 60%, Ca 40%"}, {"frequency_cm-1": 204, "symmetry": "Bu (⊥ b)", "relative_intensity": 7, "raman_active": false, "kinetic_energy": "Ca 66%"}, {"frequency_cm-1": 211, "symmetry": "Au (∥ b)", "relative_intensity": 4, "raman_active": false, "kinetic_energy": "Ni 74%"}, {"frequency_cm-1": 218, "symmetry": "Au (∥ b)", "relative_intensity": 2, "raman_active": false, "kinetic_energy": "Ca 58%, Ni 24%"}, {"frequency_cm-1": 222, "symmetry": "Bg", "relative_intensity": null, "raman_active": true, "kinetic_energy": "O 54%, Ca 46%"}, {"frequency_cm-1": 224, "symmetry": "Bg", "relative_intensity": null, "raman_active": true, "kinetic_energy": "O 69%, Ca 31%"}, {"frequency_cm-1": 231, "symmetry": "Bu (⊥ b)", "relative_intensity": 18, "raman_active": false, "kinetic_energy": "Ni 73%"}, {"frequency_cm-1": 238, "symmetry": "Au (∥ b)", "relative_intensity": 9, "raman_active": false, "kinetic_energy": "Ni 70%, Ir 19%"}, {"frequency_cm-1": 242, "symmetry": "Bu (⊥ b)", "relative_intensity": 12, "raman_active": false, "kinetic_energy": "Ni 75%"}, {"frequency_cm-1": 254, "symmetry": "Ag", "relative_intensity": null, "raman_active": true, "kinetic_energy": "Ca 67%, O 33%"}, {"frequency_cm-1": 255, "symmetry": "Bg", "relative_intensity": null, "raman_active": true, "kinetic_energy": "Ca 73%, O 27%"}, {"frequency_cm-1": 257, "symmetry": "Au (∥ b)", "relative_intensity": 9, "raman_active": false, "kinetic_energy": "O 56%, Ca 29%"}, {"frequency_cm-1": 262, "symmetry": "Bu (⊥ b)", "relative_intensity": 11, "raman_active": false, "kinetic_energy": "Ca 35%, Ni 31%, O 28%"}, {"frequency_cm-1": 263, "symmetry": "Ag", "relative_intensity": null, "raman_active": true, "kinetic_energy": "O 82%, Ca 18%"}, {"frequency_cm-1": 286, "symmetry": "Au (∥ b)", "relative_intensity": 0, "raman_active": false, "kinetic_energy": "O 49%, Ca 29%"}, {"frequency_cm-1": 300, "symmetry": "Bu (⊥ b)", "relative_intensity": 11, "raman_active": false, "kinetic_energy": "O 86%"}, {"frequency_cm-1": 312, "symmetry": "Ag", "relative_intensity": null, "raman_active": true, "kinetic_energy": "O 91%"}, {"frequency_cm-1": 319, "symmetry": "Au (∥ b)", "relative_intensity": 0, "raman_active": false, "kinetic_energy": "O 90%"}, {"frequency_cm-1": 324, "symmetry": "Bu (⊥ b)", "relative_intensity": 9, "raman_active": false, "kinetic_energy": "O 54%, Ir 23%, Ca 20%"}, {"frequency_cm-1": 324, "symmetry": "Bg", "relative_intensity": null, "raman_active": true, "kinetic_energy": "O 75%, Ca 25%"}, {"frequency_cm-1": 352, "symmetry": "Au (∥ b)", "relative_intensity": 58, "raman_active": false, "kinetic_energy": "O 74%, Ir 18%"}, {"frequency_cm-1": 362, "symmetry": "Bu (⊥ b)", "relative_intensity": 14, "raman_active": false, "kinetic_energy": "O 84%"}, {"frequency_cm-1": 371, "symmetry": "Ag", "relative_intensity": null, "raman_active": true, "kinetic_energy": "O 91%"}, {"frequency_cm-1": 384, "symmetry": "Au (∥ b)", "relative_intensity": 2, "raman_active": false, "kinetic_energy": "O 87%"}, {"frequency_cm-1": 386, "symmetry": "Bg", "relative_intensity": null, "raman_active": true, "kinetic_energy": "O 95%"}, {"frequency_cm-1": 403, "symmetry": "Bu (⊥ b)", "relative_intensity": 35, "raman_active": false, "kinetic_energy": "O 88%"}, {"frequency_cm-1": 413, "symmetry": "Bu (⊥ b)", "relative_intensity": 77, "raman_active": false, "kinetic_energy": "O 82%"}, {"frequency_cm-1": 433, "symmetry": "Ag", "relative_intensity": null, "raman_active": true, "kinetic_energy": "O 99%"}, {"frequency_cm-1": 435, "symmetry": "Au (∥ b)", "relative_intensity": 7, "raman_active": false, "kinetic_energy": "O 89%"}, {"frequency_cm-1": 438, "symmetry": "Bu (⊥ b)", "relative_intensity": 5, "raman_active": false, "kinetic_energy": "O 94%"}, {"frequency_cm-1": 438, "symmetry": "Bg", "relative_intensity": null, "raman_active": true, "kinetic_energy": "O 96%"}, {"frequency_cm-1": 442, "symmetry": "Ag", "relative_intensity": null, "raman_active": true, "kinetic_energy": "O 99%"}, {"frequency_cm-1": 462, "symmetry": "Au (∥ b)", "relative_intensity": 11, "raman_active": false, "kinetic_energy": "O 89%"}, {"frequency_cm-1": 462, "symmetry": "Bg", "relative_intensity": null, "raman_active": true, "kinetic_energy": "O 98%"}, {"frequency_cm-1": 565, "symmetry": "Ag", "relative_intensity": null, "raman_active": true, "kinetic_energy": "O 100%", "motion": "stretches Ir–O and Ni–O"}, {"frequency_cm-1": 570, "symmetry": "Bg", "relative_intensity": null, "raman_active": true, "kinetic_energy": "O 100%", "motion": "stretches Ir–O and Ni–O"}, {"frequency_cm-1": 577, "symmetry": "Ag", "relative_intensity": null, "raman_active": true, "kinetic_energy": "O 100%", "motion": "stretches Ir–O and Ni–O"}, {"frequency_cm-1": 589, "symmetry": "Au (∥ b)", "relative_intensity": 100, "raman_active": false, "kinetic_energy": "O 94%", "motion": "stretches Ir–O"}, {"frequency_cm-1": 590, "symmetry": "Bu (⊥ b)", "relative_intensity": 9, "raman_active": false, "kinetic_energy": "O 92%", "motion": "stretches Ir–O"}, {"frequency_cm-1": 602, "symmetry": "Bu (⊥ b)", "relative_intensity": 77, "raman_active": false, "kinetic_energy": "O 94%", "motion": "stretches Ir–O and Ni–O"}, {"frequency_cm-1": 606, "symmetry": "Au (∥ b)", "relative_intensity": 0, "raman_active": false, "kinetic_energy": "O 92%", "motion": "stretches Ir–O"}, {"frequency_cm-1": 614, "symmetry": "Bu (⊥ b)", "relative_intensity": 90, "raman_active": false, "kinetic_energy": "O 93%", "motion": "stretches Ir–O and Ni–O"}, {"frequency_cm-1": 630, "symmetry": "Au (∥ b)", "relative_intensity": 0, "raman_active": false, "kinetic_energy": "O 90%", "motion": "stretches Ir–O"}, {"frequency_cm-1": 678, "symmetry": "Bg", "relative_intensity": null, "raman_active": true, "kinetic_energy": "O 99%", "motion": "stretches Ir–O and Ni–O"}, {"frequency_cm-1": 699, "symmetry": "Bg", "relative_intensity": null, "raman_active": true, "kinetic_energy": "O 100%", "motion": "stretches Ir–O and Ni–O"}, {"frequency_cm-1": 725, "symmetry": "Ag", "relative_intensity": null, "raman_active": true, "kinetic_energy": "O 100%", "motion": "stretches Ir–O and Ni–O"}]}, "ground_state": {"method": "r²SCAN+U", "program": "dft", "energy_above_hull_meV_per_atom": 0, "magnetic_order": "antiferromagnetic"}, "notes_on_the_results": {"notes": ["The second strongest line, at 614 cm⁻¹, is 90% as strong as the strongest, so a small error could make them change places.", "The Born charges, as means over directions and each element's atoms, are 2.48 for Ca, 2.83 for Ni, 6.90 for Ir and −2.45 for O. A line's dipole needn't follow from the mean Born charges, since their principal values run from −4.32 to −1.46 for O.", "The remaining notes are on the crystal's structure and ground state.", "In its magnetic order, a distortion shifts atoms by up to 0.03 Å, which is averaged out in the structure that is given.", "The ground state's band edges weren't searched for again with spin–orbit coupling, so its gap with that may be too wide.", "The crystal has moments on Ir, which has no U, and in our tests on such compounds the gap in r²SCAN+U was typically a third of HSE06's."]}, "run_times": {"this_property": ["r²SCAN+U finite-difference Γ-point phonons with their ground state (40 atoms, 84 k-points, spin-polarised): 2.0 h on 16 vCPUs (AMD EPYC).", "r²SCAN+U single point with Berry-phase polarisation, 121 runs (40 atoms, 112 k-points, spin-polarised): 1.7 to 4.7 min each on 16 vCPUs, summing to 5.6 h.", "HSE06 single point (40 atoms, 16 k-points, spin-polarised): 2.1 min on 16 vCPUs (AMD EPYC).", "HSE06 DFPT permittivity and Born charges with their ground state (40 atoms, 16 k-points, further k-points of its own for the field's response, spin-polarised): 26 min on 32 vCPUs (AMD EPYC).", "Together these used 136 vCPU-hours."]}}